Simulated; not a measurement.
{"formula": "NdN", "space_group": "Fm-3m", "property": "relaxed structure and ground state", "method": {"name": "LAK", "program": "VASP 6.6.1", "in_general": "The crystal is relaxed with density functional theory in VASP, a plane-wave PAW code, using LAK, a meta-GGA functional, with spin. DFT starts from a learned potential's guess (PET-MAD or PET-OMat) where that lies near the starting structure, and from the starting structure too where the guess goes far. A few collinear magnetic orders are tried wherever a moment survives, and the relaxation keeps the starting symmetry unless such an order lowers it. All this is at 0 K, for perfectly ordered crystals, without zero-point energy, spin–orbit coupling, a Hubbard U or long-range dispersion forces. VASP gives the energies, forces and stresses, and our own optimiser moves the atoms and the cell, with the stress corrected for the finite cutoff.", "caveats": ["Holding 4f in the core can leave false steps in formation energy against La and Lu, which keep it in the valence. We haven't measured them in LAK. A frozen 4f shell overstates the lanthanides' contraction. In our r²SCAN tests against measured cells, insulators' volumes were typically 2% too large with Pr or Nd and 1 to 2% too small with Dy to Tm, against 0.5% too large with Y, La or Lu.", "Our PAW files hold the 4f electrons of Nd in the core, as those of a trivalent ion, so its 4f moments and levels are left out unless a method treats that shell by name."]}, "notes": ["Nd is calculated as trivalent, with its 4f electrons held in the core, so their moment and levels are left out.", "Holding 4f in the core can leave false steps in formation energy against La and Lu, which keep it in the valence. We haven't measured them in LAK. A frozen 4f shell overstates the lanthanides' contraction. In our r²SCAN tests against measured cells, insulators' volumes were typically 2% too large with Pr or Nd and 1 to 2% too small with Dy to Tm, against 0.5% too large with Y, La or Lu."], "structure": {"cell": {"a": 5.207}, "sites": [["Nd", "4a", 0, 0, 0], ["N", "4b", 0.5, 0.5, 0.5]], "relaxed_in": "LAK", "starting_structure": "a measured one from the Crystallography Open Database", "before_relaxation": {"space_group": "Fm-3m", "cell": {"a": 5.132}, "sites": [["Nd", "4a", 0, 0, 0], ["N", "4b", 0.5, 0.5, 0.5]]}}, "values": {"volume_Å3_per_atom": 17.64, "density_g_per_cm3": 7.45, "formation_energy_eV_per_atom": -1.482, "band_gap_eV": 0.36, "least_direct_gap_eV": 0.45, "magnetic_order_without_4f_moments": "none"}, "measured": ["Measured at an unlisted temperature: a = 5.132 Å (Monatshefte für Chemie 111, 945, 1980; COD 1537963). The relaxed volume is 4.5% larger."], "notes_on_the_results": {"notes": ["Relaxed NdN: space group Fm-3m, 2 atoms in the primitive cell, 17.64 Å³ per atom, 7.45 g/cm³", "Neighbours: Nd has 6 N at 2.60 Å and 12 Nd at 3.68 Å [NdN₆ octahedron]. N has 6 Nd at 2.60 Å.", "Formation energy: −1.482 eV per atom, from double hcp Nd (space group P6_3/mmc, with weak antiferromagnetic 5d moments in LAK) and N₂ molecules.", "Magnetism: no moments survive from a start with parallel spins. Nd's 4f moment is left out, since its 4f electrons are held in the core.", "Band gap (LAK): 0.36 eV, indirect, from Γ to X. The least direct gap is 0.45 eV, at X."]}, "run_times": {"this_calculation": ["VASP, LAK single point, 3 runs (2 atoms): from 23 s (5×5×5 k-mesh, spin-polarised, light settings) to 33 s (12×12×12 k-mesh) on 4 vCPUs (AMD EPYC), summing to 85 s.", "The learned potential PET-OMat, finite-difference Hessian to precondition DFT's relaxation (2 atoms): 11 s on 4 vCPUs (AMD EPYC).", "VASP, LAK relaxation (2 atoms, 7×7×7 k-mesh, 4 steps): 38 s on 4 vCPUs (Intel Xeon).", "VASP, LAK single point with band energies (2 atoms, 8×8×8 k-mesh, bands at 145 k-points): 72 s on 4 vCPUs (AMD EPYC).", "Together these used 14 vCPU-minutes."]}}